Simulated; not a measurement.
{"formula": "Ba2IrO5", "space_group": "Pnma", "property": "vacancy", "of": {"defect": "Ba vacancy", "site": ["Ba", "4c", 0.0165, 0.25, 0.2128], "charge": 0}, "method": {"name": "r²SCAN supercell, relaxed in a fixed cell", "program": "dft", "known_error": "In 25 pure metals the vacancy's energy was 0.3 eV from the measured one on average and up to 1.1 eV off, and five vacancies other than O's in compounds with a gap were 0.2 to 1.1 eV too low; no alloy or metallic compound was checked, and of magnetic compounds only two oxides, whose O vacancies were 0.3 and 0.9 eV too high."}, "notes": ["It is in an antiferromagnetic supercell of 128 atoms that repeats every 13.5 Å.", "In the compound the chemical potential of Ba is at most its element's, and wherever it is lower, the vacancy costs less by as much.", "Only the neutral defect was calculated, though in a crystal with a gap a charged one may cost less.", "An element's sites are numbered in the order in which the structure lists them.", "The values leave out spin–orbit coupling.", "The remaining notes are on the crystal's structure and ground state.", "With spin–orbit coupling a gap in r²SCAN is usually too narrow, so it needn't be nearer the real one than the gap without.", "The magnetic orders were compared without spin–orbit coupling, which is strong on Ir, and can change which is lowest.", "r²SCAN can choose the wrong magnetic order, or give one to a crystal that really has none."], "caution": "Some of these results are doubtful; see the notes after them.", "values": {"formation_energy_with_its_atom_put_in_its_element_eV": 7.97, "the_same_with_no_atom_moved_eV": 8.82, "element_as": "bcc Ba (space group Im-3m)", "change_of_net_moment_muB": null}, "structure": {"cell": {"a": 7.348, "b": 5.684, "c": 11.553}, "sites": [["Ba", "4c", 0.0165, 0.25, 0.2128], ["Ba", "4c", 0.3358, 0.25, 0.9202], ["Ir", "4c", 0.3307, 0.25, 0.5637], ["O", "4a", 0, 0, 0], ["O", "4c", 0.2077, 0.25, 0.4127], ["O", "4c", 0.4752, 0.25, 0.6985], ["O", "8d", 0.1803, 0.0092, 0.6182]], "relaxed_in": "r²SCAN", "starting_structure": "a calculated one from the Alexandria database"}, "ground_state": {"method": "r²SCAN", "program": "dft", "energy_above_hull_meV_per_atom": 0, "magnetic_order": "antiferromagnetic"}, "notes_on_the_results": {"notes": ["Of the sites that DFT relaxed, the cheapest is Ba1.", "Relaxing moves the nearest atoms: 10 O by 0.09 Å outwards on average.", "It has a net moment of 0.21 μB. This cell's electrons don't divide between the spins in whole numbers, as a lone defect's would, so its moment is unsure. The crystal's gap in r²SCAN is 0.84 eV, and the vacancy leaves 2.0 empty states about 0.1 eV above the valence band.", "Many real oxides, nitrides and halides trap a hole on one or two anions beside a cation's vacancy, and a functional without exact exchange tends to spread it. So such a vacancy's empty levels may lie much deeper in the gap, and nothing here shows that it is a shallow acceptor.", "A learned potential (PET-OMat) gave DFT its first guesses, and found no other low minimum by pushing the atoms around this vacancy. Eight further starting structures for DFT had a new bond between two of the vacancy's anions. Those gave no clearly lower form. Also relaxed: Ba2 from its first guess, 0.54 eV higher (its largest move is O's 0.18 Å); Ba1 from a starting structure with bonded anions, 1.29 eV higher (its largest move is O's 1.21 Å and its shortest new contact is O–O at 1.47 Å); Ba1 from a starting structure with bonded anions, 1.32 eV higher (its largest move is O's 1.58 Å and its shortest new contact is O–O at 1.45 Å); Ba1 from a starting structure with bonded anions, 1.57 eV higher; Ba1 from a starting structure with bonded anions, 1.67 eV higher; Ba2 from a starting structure with bonded anions, 1.99 eV higher; Ba2 from a starting structure with bonded anions, 2.02 eV higher; Ba2 from a starting structure with bonded anions, 2.17 eV higher; Ba2 from a starting structure with bonded anions, 2.38 eV higher.", "The remaining notes are on the crystal's structure and ground state.", "The ground state's band edges weren't searched for again with spin–orbit coupling, so its gap with that may be too wide.", "Without a U, the gap in r²SCAN of a compound with moments on an open d shell can be several times too narrow."]}, "run_times": {"this_property": ["The learned potential PET-OMat, relaxations of a supercell with a vacancy (127 atoms, 2 defect positions): 4.2 min on 16 vCPUs (AMD EPYC).", "r²SCAN relaxation in a fixed cell, 11 runs (9 k-points, spin-polarised): from 2.1 min (127 atoms, 5 steps) to 8.0 min (127 atoms, 10 steps) on 16 vCPUs (AMD EPYC), summing to 62 min.", "r²SCAN single point, 5 runs (127 atoms, spin-polarised): from 2.2 min (9 k-points) to 5.3 min (3×3×3 k-mesh) on 16 vCPUs (AMD EPYC), summing to 15 min.", "r²SCAN single point (32 atoms, 108 k-points, spin-polarised): 4 s on one H100 GPU.", "r²SCAN single point (32 atoms, 36 k-points, spin-polarised): 56 s on 4 vCPUs (Intel Xeon 6975P-C).", "Together these used 22 vCPU-hours and 4 s of an H100.", "Its runs, timed or not, include those on the perfect crystal, but not any shared ones behind its element's energy."]}}